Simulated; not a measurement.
{"formula": "Ag3Cl2F3", "space_group": "Cm", "property": "magnetic ground state among collinear orders", "method": {"name": "r²SCAN", "program": "dft", "known_error": "On oxides and halides that come out as metals without a U in our tests, it told rightly whether a magnet has a net moment or is an antiferromagnet in 25 of 44, and gave moments to 32 of 38 that have no magnetic order. Its competing phases and elements may have used any of our builds. Put on one zero, their energies agreed within 0.13 meV per atom in nine of ten, but about one magnetic run in fifty ended in another state."}, "notes": ["The moments are spins alone, and a site's is that within a sphere whose radius is about 0.4 of its atom's shortest bond.", "A label such as Ag1 counts that element's sites, in the structure's order.", "Without a U, r²SCAN can turn an insulating oxide or halide with moments into a metal.", "r²SCAN can give a metal moments that are too large, or that the real one lacks, and can choose the wrong order."], "caution": "Some of these results are doubtful; see the notes after them.", "values": {"magnetic_order": "ferrimagnetic", "kind_of_order_is_decided_in_this_method": false, "net_moment_μB_per_formula_unit": 0.37, "magnetisation_T": 0.027, "site_moments_μB": {"Ag1": 0.08, "Ag2": 0.11, "Ag3": -0.21, "Ag4": 0.39, "Cl1": -0.03, "Cl2": 0.12, "Cl3": 0.12, "F2": -0.06, "F4": 0.09, "F5": 0.1}, "spin_polarisation_at_fermi_level_percent": -55, "list_of_orders": [{"order": "the ground state's order (spins opposed in none of the Ag3–Ag3 pairs at 5.02 Å, all of the Ag3–Ag4 pairs at 6.18 Å and none of the Ag3–Ag3 pairs at 6.22 Å)", "energy_meV_per_magnetic_atom": 0}, {"order": "spins opposed in all of the Ag3–Ag3 pairs at 5.02 Å, half of the Ag3–Ag4 pairs at 6.18 Å and half of the Ag3–Ag3 pairs at 6.22 Å", "energy_meV_per_magnetic_atom": 2.0}, {"order": "spins opposed in none of the Ag3–Ag3 pairs at 5.02 Å, none of the Ag3–Ag4 pairs at 6.18 Å and all of the Ag3–Ag3 pairs at 6.22 Å", "energy_meV_per_magnetic_atom": 4.0}]}, "structure": {"cell": {"a": 11.38, "b": 5.025, "c": 11.157, "beta": 93.63}, "sites": [["Ag", "2a", 0, 0, 0], ["Ag", "2a", -0.0025, 0, 0.6537], ["Ag", "2a", 0.0693, 0, 0.3376], ["Ag", "2a", 0.6616, 0, 0.8467], ["Ag", "2a", 0.7008, 0, 0.5321], ["Ag", "2a", 0.7371, 0, 0.1847], ["Cl", "2a", 0.2336, 0, 0.1948], ["Cl", "2a", 0.511, 0, 0.9971], ["Cl", "2a", 0.517, 0, 0.6624], ["Cl", "2a", 0.8937, 0, 0.4453], ["F", "2a", 0.0845, 0, 0.8334], ["F", "2a", 0.1641, 0, 0.5028], ["F", "2a", 0.6328, 0, 0.3427], ["F", "2a", 0.7885, 0, 0.7154], ["F", "2a", 0.7868, 0, 0.9953], ["F", "2a", 0.9567, 0, 0.1854]], "relaxed_in": "r²SCAN", "starting_structure": "a calculated one from the Alexandria database"}, "ground_state": {"method": "r²SCAN", "program": "dft", "energy_above_hull_meV_per_atom": 39}, "notes_on_the_results": {"notes": ["By their coarse meshes of k-points, the list's energies can be several meV off.", "The polarisation is averaged over about 0.1 eV, and is negative since it favours the minority spin.", "The magnetic order is undecided, since the lowest states are too close to rank with confidence. One of them has opposed spins and no net moment, and the values are for another. Spins are parallel out to 5.02 Å, and opposed in all of the Ag3–Ag4 pairs at 6.18 Å and in none of the Ag3–Ag3 pairs at 6.22 Å.", "This is the lowest state found from 14 collinear starts. The list's distances and energies, per magnetic atom, are from rougher runs with fewer k-points, on the structure relaxed from parallel spins. Some spins of a parallel start turned over by themselves, so there is no relaxed parallel state to compare with. One of the rougher runs did end with its spins parallel, at +8.3 on the list's scale. The list leaves out further states, from +7.7 up. The atoms that count as magnetic here are 1/3 of the Ag."]}}